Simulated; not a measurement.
{"formula": "CdZnSe2", "space_group": "P3m1", "property": "quasiparticle band gap", "method": {"name": "G₀W₀ from r²SCAN, without phonons or spin–orbit coupling, but for the values that name the coupling", "program": "dft", "known_error": "In our tests on 44 semiconductors without heavy atoms, none an oxide, G₀W₀ from r²SCAN missed the measured band gap by 0.15 eV on average, and was more often too wide."}, "notes": ["For the gap with spin–orbit coupling, each band edge is moved as the coupling moves it in r²SCAN.", "The DFT code gives the quasiparticle levels, and our own scripts extrapolate them in plane waves and k-points and interpolate them onto a denser mesh of k-points."], "structure": {"cell": {"a": 4.13, "c": 6.857}, "sites": [["Cd", "1a", 0, 0, 0], ["Zn", "1b", "1/3", "2/3", 0.492], ["Se", "1a", 0, 0, 0.3836], ["Se", "1b", "1/3", "2/3", 0.8476]], "relaxed_in": "r²SCAN+rVV10", "starting_structure": "a calculated one from the Open Quantum Materials Database"}, "values": {"band_gap_eV": 2.05, "gap_type": "direct", "valence_top_at": "Γ", "conduction_bottom_at": "Γ", "least_direct_gap_eV": 2.05, "numerical_error_eV": 0.06, "quasiparticle_weight_at_valence_top": 0.78, "quasiparticle_weight_at_conduction_bottom": 0.81, "gap_between_the_same_states_in_r²SCAN_eV": 1.27, "gap_between_the_same_states_with_bare_exchange_eV": 7.3, "band_gap_with_spin_orbit_eV": 1.93, "least_direct_gap_with_spin_orbit_eV": 1.93}, "measured": ["Measured on ZnCdSe2 (alloy, F-43m): band gap 2.1 eV (experimental value quoted from Adachi's 2009 compilation)."], "ground_state": {"method": "r²SCAN+rVV10", "program": "dft", "energy_above_hull_meV_per_atom": 29, "band_gap_eV": 1.22, "magnetic_order": "none"}, "notes_on_the_results": {"notes": ["G₀W₀ starts from r²SCAN without rVV10, whose gap on this structure is 1.27 eV.", "On 144 k-points, with the screening and the empty bands cut off at 100 eV, G₀W₀'s gap is an unconverged 1.91 eV. Extrapolating the mesh, from 72 and 144 points, changes that by +0.04 eV. Extrapolating the basis, by runs with harder PAW files and cutoffs of up to 400 eV on a coarser mesh, and by a remainder that is fitted to higher cutoffs in small cells, changes it by +0.10 eV. The numerical error is about ±0.06 eV, mostly from the basis.", "The remaining notes are on the crystal's structure and ground state.", "Another structure of this formula, one built by analogy in space group I-42d, lies 25 meV per atom below the crystal."]}, "run_times": {"this_property": ["G₀W₀@r²SCAN quasiparticle energies with their ground state, 4 runs (4 atoms): from 7 s (2×2×2 k-mesh, 262 bands, 100 eV screening cutoff) to 24 s (2×2×2 k-mesh, 1,000 bands, 260 eV screening cutoff) on 4 vCPUs (AMD EPYC), summing to 64 s.", "G₀W₀@r²SCAN quasiparticle energies with their ground state, 2 runs (4 atoms): 14 s (144 k-points, 262 bands, 100 eV screening cutoff) and 25 s (2×2×2 k-mesh, 1,876 bands, 400 eV screening cutoff) on 16 vCPUs (AMD EPYC).", "r²SCAN+rVV10 single point with band energies (4 atoms, 144 k-points, bands at 26 k-points): 8 s on 4 vCPUs (AMD EPYC).", "r²SCAN single point, 2 runs (4 atoms): 5 s (144 k-points) and 8 s (450 k-points) on 4 vCPUs (AMD EPYC).", "r²SCAN single point with band energies, 2 runs (4 atoms, 144 k-points): 7 s (bands at 4 k-points) and 10 s (bands at 82 k-points) on 4 vCPUs (AMD EPYC).", "r²SCAN+SOC single point with band energies (4 atoms, 144 k-points, with a search for the band edges over many further k-points): 7 s on 16 vCPUs (AMD EPYC).", "Together these used 19 vCPU-minutes."]}}